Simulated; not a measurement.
{"formula": "Rb3Tl3PuBr8", "space_group": "R-3m", "property": "effective masses", "method": {"name": "r²SCAN+rVV10 without spin–orbit coupling or phonons, as the bare bands' conductivity masses, averaged over each edge's carriers at 300 K", "program": "The DFT code and BoltzTraP2 26.3.1"}, "notes": ["A carrier's mass is the harmonic mean over directions.", "The distance to the next band is the least at one k-point, among the states within 0.1 eV of the edge.", "The masses are averaged over magnetic domains.", "A density-of-states mass is that of one band with both spins which would hold as many carriers.", "The moments are held in their order, which a real crystal may have lost at 300 K. Another order, even of nearly the same energy, can halve or double a heavy mass.", "Values are capped at 50 mₑ. A heavier mass is only rough, and the interpolation's noise can make it far too light.", "In reality an actinide's 5f bands are much changed by spin–orbit coupling and by correlation, which are left out, so the figures for any edge that is made of them are only a rough guide.", "Coordinates of k are in the reciprocal axes of the conventional cell.", "The remaining notes are on the crystal's structure and ground state.", "A partly filled 5f shell has several states in r²SCAN, and a calculation can end in one that is up to 0.1 eV per atom above the lowest, with another gap and another ranking of the magnetic orders.", "r²SCAN puts the filled 5f levels of plutonium too high and the empty ones too low, so the real gap may be much wider than r²SCAN's, as it was by 1.5 to 2 eV in our tests of three dioxides.", "With spin–orbit coupling a gap in r²SCAN+rVV10 is usually too narrow, so it needn't be nearer the real one than the gap without.", "r²SCAN+rVV10 can choose the wrong magnetic order, or give one to a crystal that really has none."], "caution": "Some of these results are doubtful; see the notes after them.", "values": {"electron_mass_mₑ": 0.62, "electron_masses_by_direction_mₑ": {"in the ab plane": 0.51, "along c": 1.1}, "electron_density_of_states_mass_mₑ": 0.44, "effective_density_of_conduction_states_at_300_K_per_cm3": 7.3e+18, "conduction_bottom_at": "zone-boundary point k = (0, 0, 1.5)", "distance_to_the_next_conduction_band_of_its_spin_eV": 0.29, "distance_to_the_conduction_bottom_of_the_other_spin_eV": 0.05, "hole_mass_mₑ": "over 50", "hole_masses_by_direction_mₑ": {"in the ab plane": "over 50", "along c": "over 50"}, "hole_density_of_states_mass_mₑ": 19, "effective_density_of_valence_states_at_300_K_per_cm3": 2e+21, "valence_top_at": "zone-boundary point k = (0.5, 0, 0.5)", "distance_to_the_next_valence_band_of_its_spin_eV": 0.0, "distance_to_the_valence_top_of_the_other_spin_eV": "over 3"}, "structure": {"cell": {"a": 9.344, "c": 23.826}, "sites": [["Rb", "9d", 0.5, 0, 0.5], ["Tl", "9e", 0.5, 0, 0], ["Pu", "3a", 0, 0, 0], ["Br", "6c", 0, 0, 0.2519], ["Br", "18h", 0.1515, 0.8485, 0.0737]], "relaxed_in": "r²SCAN+rVV10", "starting_structure": "a calculated one from the Alexandria database"}, "ground_state": {"method": "r²SCAN+rVV10", "program": "dft", "energy_above_hull_meV_per_atom": 97, "magnetic_order": "ferromagnetic", "kind_of_order_is_decided_in_this_method": false}, "notes_on_the_results": {"notes": ["Spin–orbit coupling, which is left out, takes much of r²SCAN+rVV10's gap, so the real masses may be far from these, and even several times lighter.", "Holes, whose edge lies at the zone-boundary point k = (0.5, 0, 0.5): 73 mₑ in the ab plane and 340 along c, with a harmonic mean of 98. Their density-of-states mass, that of one band with both spins which would hold as many carriers as all their valleys do, is 18.5 mₑ. At the edge's own wavevector, the next band of its spin lies 0.02 eV lower. Among the states within 0.1 eV of the edge, that vertical distance falls to zero. The other spin's edge lies about 3.87 eV lower.", "The gap of these bands, 0.10 eV, is well under HSE06's, 1.08, so their edges may be other states than the real ones, or have other shapes.", "The remaining notes are on the crystal's structure and ground state.", "The ground state's moments on plutonium are the spins alone, without the orbital moments that spin–orbit coupling brings. The real moments on plutonium, and their order, may be quite different, or they may vanish.", "A distortion to a lower symmetry strains the crystal by up to 0.6%, which is averaged out in the structure that is given."], "on_the_method": {"known_error": "We have no test on magnets or on bands as narrow as its holes', whose masses depend strongly on the functional, and whose real carriers often hop as small polarons."}}, "run_times": {"this_property": ["r²SCAN+rVV10 single point with band energies, 5 runs (15 atoms, 4×4×4 k-mesh, spin-polarised): from 71 s (bands at 30 k-points) to 3.8 min (bands at 196 k-points) on 16 vCPUs (Intel Xeon), summing to 13 min.", "BoltzTraP2, band interpolation and Boltzmann transport (15 atoms, 7 bands, 401 irreducible k-points): 6 s on 4 vCPUs (AMD EPYC).", "Together these used 3.5 vCPU-hours."]}}